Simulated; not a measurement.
{"molecule": "HNEtMe", "what": "How ethylmethylamine ionises, takes up an electron and breaks into ions, in the gas", "formula": "C3H9N", "smiles": "CCNC", "about": "Each species is calculated as one molecule in vacuum, in its lowest form found. Molecules are chosen to fill series, and some have never been made.", "series": ["The ions of alkylamines, in the gas", "Ions by the loss of CH3 from alkylamines, in the gas", "Ions by the loss of H from alkylamines, in the gas"], "method": {"program": "PySCF 2.15.1, with density fitting. Our own code converges most of its orbitals, by direct minimisation, moves the atoms, and does some of its sums in a faster order.", "structures": "Relaxed in ωB97X-D3(BJ) and def2-TZVP (def2-SVP on C and H past 12 atoms), with core potentials beyond Kr, and with diffuse s and p functions for an anion. Differences of its forces gave the harmonic vibrations. Hirshfeld's charges and spins rest on spherical, spin-restricted Hartree–Fock atoms in their ground configurations, with fractional fillings.", "search": "A neutral's shapes, conformers and spins were searched with the learned potential OrbMol-v2, and then with DFT. Each ion was relaxed in its likely spins, first in def2-SVP, from the neutral's structure, from forms that the potential proposed and, with up to 8 atoms, from stretched and bent ones. It's the lowest form that any start reached, even if its bonds changed. Other isomers weren't searched for, and may lie lower.", "energies": "Differences of single points on those structures, with all electrons and scalar relativity (X2C), in x2c-TZVPPall with diffuse s, p and d functions (on H, x2c-TZVPall with a diffuse s). Each electronic state is the lowest found in ωB97X-D3(BJ), and the other methods start from it. Open shells are unrestricted, and so is a singlet where that was found to lower it. The main method is ωB97M-V, whose VV10 term is added after convergence, and B2GP-PLYP is a double hybrid. Each species has the spin that is lowest in ωB97M-V, unless all three other functionals put another lower. PBE0, and r²SCAN more so, tend to spread a hole or an extra electron too widely, which makes such ions too stable. An anion counts only if it holds its electron, in ωB97M-V and at its own structure, since the energy of one that doesn't depends on the basis.", "CCSD(T)": "On BHandHLYP's determinant of the same state, in x2c-QZVPPall with diffuse s to f functions (on H, x2c-TZVPPall with diffuse s and p). The empty orbitals are cut to the natural ones with fillings over about 10⁻⁴, and MP2 adds the rest. The valence is correlated, with the outer core of groups 1 to 12 and the filled d shell of groups 13 and 14. It isn't extrapolated to a complete basis.", "shared_terms": "Every method's value includes the same spin–orbit shift, from two-component X2C with Boettger's screening, in a split-valence basis, with 30% exact and 70% non-collinear Slater exchange, whose spin part is scaled where a transition metal's spin would otherwise change. In tests that scaling itself lowered a state by up to 0.14 eV (2% of an ionisation energy), and which states had it isn't recorded. The shift can also miss much of a degenerate level's lowering, which matters most in small radicals of heavy metals. Adiabatic values and thresholds are for 0 K, with the same unscaled zero-point energies. Vertical ones have none. An affinity is positive where the anion lies below the neutral.", "neutrals_whose_search_was_refined_in_PBE0-D3(BJ)_in_dft": ["HNEtMe", "CH3", "C2H5", "NHMe", "NEtMe", "NHEt"]}, "checks_against_measurements": ["On 58 measured vertical ionisation energies of main-group molecules (all closed-shell, and mostly halides, hydrides and organics), ωB97M-V is off by a mean of 0.14 eV (1.3%), which passes the limit of 3% that was set beforehand, as do its trends. Its mean signed error is -0.7%, and its largest is 0.64 eV. Its differences between related molecules are 8% off, and 123 of the 123 that are clearly not zero have the right sign. The other methods' mean errors are PBE0-D3(BJ) 2.6% on 58, r²SCAN-D4 3.9% on 58, B2GP-PLYP-D3(BJ) 1.5% on 58, CCSD(T) 0.8% on 57.", "On 34 measured adiabatic ionisation energies of main-group molecules (mostly small hydrides, halides and alkyls, and none of Ga, In, Sn or Zn), ωB97M-V is off by a mean of 0.16 eV (1.6%), which passes the limit of 3% that was set beforehand, as do its trends. Its mean signed error is -1.5%, and its largest is 0.49 eV. Its differences between related molecules are 6% off, and 62 of the 63 that are clearly not zero have the right sign. The other methods' mean errors are PBE0-D3(BJ) 2.0% on 52, r²SCAN-D4 2.6% on 52, B2GP-PLYP-D3(BJ) 1.4% on 52, CCSD(T) 0.7% on 52. Cases that ωB97M-V was probably fitted to don't count for it.", "On 16 measured thresholds of dissociative ionisation (of halomethanes, three hydrides and three carbonyls), ωB97M-V is off by a mean of 0.25 eV (2.1%), which passes the limit of 3% that was set beforehand, as do its trends. Its mean signed error is -2.1%, and its largest is 0.86 eV. Its differences between related molecules are 8% off, and 20 of the 21 that are clearly not zero have the right sign. The other methods' mean errors are PBE0-D3(BJ) 0.8% on 16, r²SCAN-D4 2.1% on 16, B2GP-PLYP-D3(BJ) 4.0% on 16, CCSD(T) 1.0% on 14.", "Vertical affinities and the other thresholds have no check of their own."], "check_of_the_search": "120 of these molecules, of up to 25 atoms, were drawn at random and calculated again from other starts, with twice the search. Of 63 main-group ones, 59 kept their ionisation energies and adiabatic affinity within 0.05 eV (about 0.5% of an ionisation energy), and in 1 a value changed by over 0.2 eV or only one search found the ion. Of 57 with a transition metal, 54 kept their ionisation energies and adiabatic affinity within 0.05 eV (about 0.5% of an ionisation energy), and in none a value changed by over 0.2 eV or only one search found the ion.", "check_in_a_second_code": "Psi4 1.11 repeated ωB97M-V's single points for 56 small molecules drawn at random, from its own first guess and with no search for the electronic state. Of 99 adiabatic ionisation energies and affinities, 88 agree within 0.02 eV (about 0.2% of an ionisation energy, or 1% of an affinity), and 9 differ by over 0.1 eV. In 8 of those Psi4's total energies are the higher, as they would be if it stopped in a higher state. The median difference is 0.3 meV. ", "ionisation": {"vertical_ionisation_energy": {"eV": {"ωB97M-V": 8.8, "PBE0-D3(BJ)": 8.63, "r²SCAN-D4": 8.54, "B2GP-PLYP-D3(BJ)": 8.79, "CCSD(T)": 8.88}, "agreement": "They agree on its sign, and span 0.34 eV (4% of ωB97M-V's).", "of_which_eV": {"spin–orbit": 0.0}}, "adiabatic_ionisation_energy": {"eV": {"ωB97M-V": 8.05, "PBE0-D3(BJ)": 7.89, "r²SCAN-D4": 7.8, "B2GP-PLYP-D3(BJ)": 8.04, "CCSD(T)": 8.16}, "agreement": "They agree on its sign, and span 0.36 eV (4% of ωB97M-V's).", "of_which_eV": {"zero-point": -0.07, "spin–orbit": 0.0}}, "the_ion's_relaxation_from_the_neutral's_structure_in_ωB97M-V_eV": -0.68, "the_orbital_that_is_emptied_in_ωB97M-V": {"percent_on": {"N 2p": 71, "H 1s": 19, "N 2s": 5, "C 2p": 5}, "rms_radius_Å": 1.4, "without_that_electron_it_is_a": "doublet"}}, "attachment": {"notes": ["At the neutral's structure, HNEtMe⁻ isn't bound in these calculations, so no vertical affinity is given.", "No form of HNEtMe⁻ was found that holds its electron and lies less than 1 eV above HNEtMe, in ωB97X-D3(BJ) and without zero-point energy."]}, "breaking": {"a_threshold_is": "The least energy that an electron has to bring, for two parts at rest in their lowest forms. An ion can appear later than that, since no barrier or rate of breaking is calculated, and attachment happens only at the molecule's resonances, which aren't calculated either. A negative threshold means that the step gives out energy. To break a bond into neutrals or an ion pair, an electron usually has to excite the molecule first, which can take several eV more than the energy given. Only the breaks that are listed were calculated, and another, such as one within a ligand or the loss of H2 or HX, may need less.", "breaks": [{"parts": [{"species": "CH2NHMe", "name": "methylaminomethyl radical", "spins": {"CH2NHMe": "doublet", "CH2NHMe⁺": "singlet", "CH2NHMe⁻": "singlet"}, "in_ωB97M-V_eV": {"adiabatic ionisation energy": 5.81, "adiabatic electron affinity": -0.52}}, {"species": "CH3", "name": "methyl radical", "spins": {"CH3": "doublet", "CH3⁺": "singlet", "CH3⁻": "singlet"}, "in_ωB97M-V_eV": {"adiabatic ionisation energy": 9.74, "adiabatic electron affinity": 0.05}}], "thresholds": [{"bond dissociation energy at 0 K": "HNEtMe → CH2NHMe + CH3", "eV": {"ωB97M-V": 3.44, "PBE0-D3(BJ)": 3.34, "r²SCAN-D4": 3.1, "B2GP-PLYP-D3(BJ)": 3.34, "CCSD(T)": 3.46}, "agreement": "They agree on its sign, and span 0.36 eV (10% of ωB97M-V's).", "of_which_eV": {"zero-point": -0.34, "spin–orbit": 0.0}}, {"dissociative ionisation": "e⁻ + HNEtMe → CH2NHMe⁺ + CH3 + 2 e⁻", "eV": {"ωB97M-V": 9.25, "PBE0-D3(BJ)": 9.27, "r²SCAN-D4": 9.09, "B2GP-PLYP-D3(BJ)": 9.13, "CCSD(T)": 9.23}, "agreement": "They agree on its sign, and span 0.18 eV (2% of ωB97M-V's).", "of_which_eV": {"zero-point": -0.23, "spin–orbit": 0.0}, "dissociation_energy_of_HNEtMe⁺_into_these_in_ωB97M-V_eV": 1.2}, {"dissociative ionisation": "e⁻ + HNEtMe → CH2NHMe + CH3⁺ + 2 e⁻", "eV": {"ωB97M-V": 13.18, "PBE0-D3(BJ)": 13.33, "r²SCAN-D4": 13.25, "B2GP-PLYP-D3(BJ)": 13.12, "CCSD(T)": 13.27}, "agreement": "They agree on its sign, and span 0.21 eV (2% of ωB97M-V's).", "of_which_eV": {"zero-point": -0.3, "spin–orbit": 0.0}, "dissociation_energy_of_HNEtMe⁺_into_these_in_ωB97M-V_eV": 5.12}, {"dissociative attachment": "e⁻ + HNEtMe → CH2NHMe⁻ + CH3", "eV": {"ωB97M-V": 3.96, "PBE0-D3(BJ)": 3.99, "r²SCAN-D4": 3.73, "B2GP-PLYP-D3(BJ)": 3.92, "CCSD(T)": 3.88}, "agreement": "They agree on its sign, and span 0.26 eV (7% of ωB97M-V's).", "of_which_eV": {"zero-point": -0.41, "spin–orbit": 0.0}}, {"dissociative attachment": "e⁻ + HNEtMe → CH2NHMe + CH3⁻", "eV": {"ωB97M-V": 3.39, "PBE0-D3(BJ)": 3.41, "r²SCAN-D4": 3.23, "B2GP-PLYP-D3(BJ)": 3.39, "CCSD(T)": 3.41}, "agreement": "They agree on its sign, and span 0.18 eV (5% of ωB97M-V's).", "of_which_eV": {"zero-point": -0.37, "spin–orbit": 0.0}}, {"ion pair": "e⁻ + HNEtMe → CH2NHMe⁺ + CH3⁻ + e⁻", "eV": {"ωB97M-V": 9.2, "PBE0-D3(BJ)": 9.35, "r²SCAN-D4": 9.22, "B2GP-PLYP-D3(BJ)": 9.18, "CCSD(T)": 9.18}, "agreement": "They agree on its sign, and span 0.17 eV (2% of ωB97M-V's).", "of_which_eV": {"zero-point": -0.26, "spin–orbit": 0.0}}]}, {"parts": [{"species": "C2H5", "name": "ethyl radical", "spins": {"C2H5": "doublet", "C2H5⁺": "singlet", "C2H5⁻": "singlet"}, "in_ωB97M-V_eV": {"adiabatic ionisation energy": 7.99, "adiabatic electron affinity": -0.24}}, {"species": "NHMe", "name": "methylaminyl radical", "spins": {"NHMe": "doublet", "NHMe⁺": "singlet", "NHMe⁻": "singlet"}, "in_ωB97M-V_eV": {"adiabatic ionisation energy, to NHMe⁺ (rearranged)": 5.94, "adiabatic electron affinity": 0.39}, "notes": ["NHMe⁺ has 1 stretched or broken C–H bond (2.00 Å) and 1 new N–H contact at a bonding distance (1.02 Å).", "In the search's def2-SVP, the lowest form with the neutral's bonds is a triplet 3.9 eV higher, which may not be a minimum."]}], "thresholds": [{"bond dissociation energy at 0 K": "HNEtMe → C2H5 + NHMe", "eV": {"ωB97M-V": 3.44, "PBE0-D3(BJ)": 3.31, "r²SCAN-D4": 3.05, "B2GP-PLYP-D3(BJ)": 3.35, "CCSD(T)": 3.46}, "agreement": "They agree on its sign, and span 0.41 eV (12% of ωB97M-V's).", "of_which_eV": {"zero-point": -0.35, "spin–orbit": 0.0}}, {"dissociative ionisation": "e⁻ + HNEtMe → C2H5⁺ + NHMe + 2 e⁻", "eV": {"ωB97M-V": 11.43, "PBE0-D3(BJ)": 11.47, "r²SCAN-D4": 11.34, "B2GP-PLYP-D3(BJ)": 11.44, "CCSD(T)": 11.55}, "agreement": "They agree on its sign, and span 0.21 eV (2% of ωB97M-V's).", "of_which_eV": {"zero-point": -0.31, "spin–orbit": 0.0}, "dissociation_energy_of_HNEtMe⁺_into_these_in_ωB97M-V_eV": 3.38}, {"dissociative ionisation": "e⁻ + HNEtMe → C2H5 + NHMe⁺ (rearranged) + 2 e⁻", "eV": {"ωB97M-V": 9.38, "PBE0-D3(BJ)": 9.41, "r²SCAN-D4": 9.25, "B2GP-PLYP-D3(BJ)": 9.31, "CCSD(T)": 9.41}, "agreement": "They agree on its sign, and span 0.16 eV (2% of ωB97M-V's).", "of_which_eV": {"zero-point": -0.2, "spin–orbit": 0.0}, "dissociation_energy_of_HNEtMe⁺_into_these_in_ωB97M-V_eV": 1.33}, {"dissociative attachment": "e⁻ + HNEtMe → C2H5⁻ + NHMe", "eV": {"ωB97M-V": 3.68, "PBE0-D3(BJ)": 3.7, "r²SCAN-D4": 3.49, "B2GP-PLYP-D3(BJ)": 3.69, "CCSD(T)": 3.68}, "agreement": "They agree on its sign, and span 0.21 eV (6% of ωB97M-V's).", "of_which_eV": {"zero-point": -0.39, "spin–orbit": 0.0}}, {"dissociative attachment": "e⁻ + HNEtMe → C2H5 + NHMe⁻", "eV": {"ωB97M-V": 3.05, "PBE0-D3(BJ)": 3.04, "r²SCAN-D4": 2.8, "B2GP-PLYP-D3(BJ)": 2.99, "CCSD(T)": 3.02}, "agreement": "They agree on its sign, and span 0.25 eV (8% of ωB97M-V's).", "of_which_eV": {"zero-point": -0.4, "spin–orbit": 0.0}}, {"ion pair": "e⁻ + HNEtMe → C2H5⁻ + NHMe⁺ (rearranged) + e⁻", "eV": {"ωB97M-V": 9.62, "PBE0-D3(BJ)": 9.79, "r²SCAN-D4": 9.69, "B2GP-PLYP-D3(BJ)": 9.65, "CCSD(T)": 9.63}, "agreement": "They agree on its sign, and span 0.17 eV (2% of ωB97M-V's).", "of_which_eV": {"zero-point": -0.24, "spin–orbit": 0.0}}]}, {"parts": [{"species": "NEtMe", "name": "ethylmethylaminyl radical", "spins": {"NEtMe": "doublet", "NEtMe⁺": "singlet", "NEtMe⁻": "singlet"}, "in_ωB97M-V_eV": {"adiabatic ionisation energy, to NEtMe⁺ (rearranged)": 5.19, "adiabatic electron affinity": 0.57}, "notes": ["NEtMe⁺ has 1 stretched or broken C–H bond (1.97 Å) and 1 new N–H contact at a bonding distance (1.02 Å).", "In the search's def2-SVP, the lowest form with the neutral's bonds is a triplet 3.6 eV higher, which may not be a minimum."]}, {"species": "H", "name": "hydrogen atom", "spins": {"H": "doublet", "H⁺": "singlet", "H⁻": "singlet"}, "in_ωB97M-V_eV": {"adiabatic ionisation energy": 13.45, "adiabatic electron affinity": 0.76}}], "thresholds": [{"bond dissociation energy at 0 K": "HNEtMe → NEtMe + H", "eV": {"ωB97M-V": 3.91, "PBE0-D3(BJ)": 3.77, "r²SCAN-D4": 3.69, "B2GP-PLYP-D3(BJ)": 3.85, "CCSD(T)": 3.95}, "agreement": "They agree on its sign, and span 0.26 eV (7% of ωB97M-V's).", "of_which_eV": {"zero-point": -0.41, "spin–orbit": 0.0}}, {"dissociative ionisation": "e⁻ + HNEtMe → NEtMe⁺ (rearranged) + H + 2 e⁻", "eV": {"ωB97M-V": 9.1, "PBE0-D3(BJ)": 9.05, "r²SCAN-D4": 9.05, "B2GP-PLYP-D3(BJ)": 9.03, "CCSD(T)": 9.17}, "agreement": "They agree on its sign, and span 0.14 eV (2% of ωB97M-V's).", "of_which_eV": {"zero-point": -0.28, "spin–orbit": 0.0}, "dissociation_energy_of_HNEtMe⁺_into_these_in_ωB97M-V_eV": 1.05}, {"dissociative ionisation": "e⁻ + HNEtMe → NEtMe + H⁺ + 2 e⁻", "eV": {"ωB97M-V": 17.36, "PBE0-D3(BJ)": 17.41, "r²SCAN-D4": 17.29, "B2GP-PLYP-D3(BJ)": 17.43, "CCSD(T)": 17.56}, "agreement": "They agree on its sign, and span 0.27 eV (2% of ωB97M-V's).", "of_which_eV": {"zero-point": -0.41, "spin–orbit": 0.0}, "dissociation_energy_of_HNEtMe⁺_into_these_in_ωB97M-V_eV": 9.31}, {"dissociative attachment": "e⁻ + HNEtMe → NEtMe⁻ + H", "eV": {"ωB97M-V": 3.35, "PBE0-D3(BJ)": 3.28, "r²SCAN-D4": 3.18, "B2GP-PLYP-D3(BJ)": 3.28, "CCSD(T)": 3.33}, "agreement": "They agree on its sign, and span 0.17 eV (5% of ωB97M-V's).", "of_which_eV": {"zero-point": -0.49, "spin–orbit": 0.0}}, {"dissociative attachment": "e⁻ + HNEtMe → NEtMe + H⁻", "eV": {"ωB97M-V": 3.15, "PBE0-D3(BJ)": 3.19, "r²SCAN-D4": 3.01, "B2GP-PLYP-D3(BJ)": 3.34, "CCSD(T)": 3.23}, "agreement": "They agree on its sign, and span 0.33 eV (10% of ωB97M-V's).", "of_which_eV": {"zero-point": -0.41, "spin–orbit": 0.0}}, {"ion pair": "e⁻ + HNEtMe → NEtMe⁺ (rearranged) + H⁻ + e⁻", "eV": {"ωB97M-V": 8.34, "PBE0-D3(BJ)": 8.46, "r²SCAN-D4": 8.38, "B2GP-PLYP-D3(BJ)": 8.52, "CCSD(T)": 8.45}, "agreement": "They agree on its sign, and span 0.18 eV (2% of ωB97M-V's).", "of_which_eV": {"zero-point": -0.28, "spin–orbit": 0.0}}]}, {"parts": [{"species": "CH3NHCHCH3", "spins": {"CH3NHCHCH3": "doublet", "CH3NHCHCH3⁺": "singlet", "CH3NHCHCH3⁻": "singlet"}, "in_ωB97M-V_eV": {"adiabatic ionisation energy": 5.29, "adiabatic electron affinity": -0.45}}, {"species": "H", "name": "hydrogen atom", "spins": {"H": "doublet", "H⁺": "singlet", "H⁻": "singlet"}, "in_ωB97M-V_eV": {"adiabatic ionisation energy": 13.45, "adiabatic electron affinity": 0.76}}], "thresholds": [{"bond dissociation energy at 0 K": "HNEtMe → CH3NHCHCH3 + H", "eV": {"ωB97M-V": 3.81, "PBE0-D3(BJ)": 3.65, "r²SCAN-D4": 3.61, "B2GP-PLYP-D3(BJ)": 3.74, "CCSD(T)": 3.88}, "agreement": "They agree on its sign, and span 0.27 eV (7% of ωB97M-V's).", "of_which_eV": {"zero-point": -0.38, "spin–orbit": 0.0}}, {"dissociative ionisation": "e⁻ + HNEtMe → CH3NHCHCH3⁺ + H + 2 e⁻", "eV": {"ωB97M-V": 9.1, "PBE0-D3(BJ)": 9.05, "r²SCAN-D4": 9.05, "B2GP-PLYP-D3(BJ)": 9.03, "CCSD(T)": 9.17}, "agreement": "They agree on its sign, and span 0.14 eV (2% of ωB97M-V's).", "of_which_eV": {"zero-point": -0.28, "spin–orbit": 0.0}, "dissociation_energy_of_HNEtMe⁺_into_these_in_ωB97M-V_eV": 1.05}, {"dissociative ionisation": "e⁻ + HNEtMe → CH3NHCHCH3 + H⁺ + 2 e⁻", "eV": {"ωB97M-V": 17.27, "PBE0-D3(BJ)": 17.29, "r²SCAN-D4": 17.22, "B2GP-PLYP-D3(BJ)": 17.32, "CCSD(T)": 17.48}, "agreement": "They agree on its sign, and span 0.26 eV (2% of ωB97M-V's).", "of_which_eV": {"zero-point": -0.38, "spin–orbit": 0.0}, "dissociation_energy_of_HNEtMe⁺_into_these_in_ωB97M-V_eV": 9.21}, {"dissociative attachment": "e⁻ + HNEtMe → CH3NHCHCH3⁻ + H", "eV": {"ωB97M-V": 4.26, "PBE0-D3(BJ)": 4.22, "r²SCAN-D4": 4.15, "B2GP-PLYP-D3(BJ)": 4.25, "CCSD(T)": 4.24}, "agreement": "They agree on its sign, and span 0.11 eV (3% of ωB97M-V's).", "of_which_eV": {"zero-point": -0.48, "spin–orbit": 0.0}}, {"dissociative attachment": "e⁻ + HNEtMe → CH3NHCHCH3 + H⁻", "eV": {"ωB97M-V": 3.05, "PBE0-D3(BJ)": 3.07, "r²SCAN-D4": 2.93, "B2GP-PLYP-D3(BJ)": 3.24, "CCSD(T)": 3.15}, "agreement": "They agree on its sign, and span 0.31 eV (10% of ωB97M-V's).", "of_which_eV": {"zero-point": -0.38, "spin–orbit": 0.0}}, {"ion pair": "e⁻ + HNEtMe → CH3NHCHCH3⁺ + H⁻ + e⁻", "eV": {"ωB97M-V": 8.34, "PBE0-D3(BJ)": 8.46, "r²SCAN-D4": 8.38, "B2GP-PLYP-D3(BJ)": 8.52, "CCSD(T)": 8.45}, "agreement": "They agree on its sign, and span 0.18 eV (2% of ωB97M-V's).", "of_which_eV": {"zero-point": -0.28, "spin–orbit": 0.0}}]}, {"parts": [{"species": "NHEt", "name": "ethylaminyl radical", "spins": {"NHEt": "doublet", "NHEt⁺": "singlet", "NHEt⁻": "singlet"}, "in_ωB97M-V_eV": {"adiabatic ionisation energy, to NHEt⁺ (rearranged)": 5.29, "adiabatic electron affinity": 0.52}, "notes": ["NHEt⁺ has 1 stretched or broken C–H bond (2.01 Å) and 1 new N–H contact at a bonding distance (1.02 Å).", "In the search's def2-SVP, the lowest form with the neutral's bonds is a triplet 4.3 eV higher, which may not be a minimum."]}, {"species": "CH3", "name": "methyl radical", "spins": {"CH3": "doublet", "CH3⁺": "singlet", "CH3⁻": "singlet"}, "in_ωB97M-V_eV": {"adiabatic ionisation energy": 9.74, "adiabatic electron affinity": 0.05}}], "thresholds": [{"bond dissociation energy at 0 K": "HNEtMe → NHEt + CH3", "eV": {"ωB97M-V": 3.42, "PBE0-D3(BJ)": 3.33, "r²SCAN-D4": 3.05, "B2GP-PLYP-D3(BJ)": 3.33, "CCSD(T)": 3.41}, "agreement": "They agree on its sign, and span 0.37 eV (11% of ωB97M-V's).", "of_which_eV": {"zero-point": -0.37, "spin–orbit": 0.0}}, {"dissociative ionisation": "e⁻ + HNEtMe → NHEt⁺ (rearranged) + CH3 + 2 e⁻", "eV": {"ωB97M-V": 8.71, "PBE0-D3(BJ)": 8.71, "r²SCAN-D4": 8.51, "B2GP-PLYP-D3(BJ)": 8.64, "CCSD(T)": 8.77}, "agreement": "They agree on its sign, and span 0.26 eV (3% of ωB97M-V's).", "of_which_eV": {"zero-point": -0.24, "spin–orbit": 0.0}, "dissociation_energy_of_HNEtMe⁺_into_these_in_ωB97M-V_eV": 0.66}, {"dissociative ionisation": "e⁻ + HNEtMe → NHEt + CH3⁺ + 2 e⁻", "eV": {"ωB97M-V": 13.16, "PBE0-D3(BJ)": 13.32, "r²SCAN-D4": 13.21, "B2GP-PLYP-D3(BJ)": 13.1, "CCSD(T)": 13.22}, "agreement": "They agree on its sign, and span 0.22 eV (2% of ωB97M-V's).", "of_which_eV": {"zero-point": -0.33, "spin–orbit": 0.0}, "dissociation_energy_of_HNEtMe⁺_into_these_in_ωB97M-V_eV": 5.1}, {"dissociative attachment": "e⁻ + HNEtMe → NHEt⁻ + CH3", "eV": {"ωB97M-V": 2.9, "PBE0-D3(BJ)": 2.92, "r²SCAN-D4": 2.65, "B2GP-PLYP-D3(BJ)": 2.82, "CCSD(T)": 2.82}, "agreement": "They agree on its sign, and span 0.27 eV (9% of ωB97M-V's).", "of_which_eV": {"zero-point": -0.43, "spin–orbit": 0.0}}, {"dissociative attachment": "e⁻ + HNEtMe → NHEt + CH3⁻", "eV": {"ωB97M-V": 3.37, "PBE0-D3(BJ)": 3.4, "r²SCAN-D4": 3.18, "B2GP-PLYP-D3(BJ)": 3.38, "CCSD(T)": 3.36}, "agreement": "They agree on its sign, and span 0.22 eV (7% of ωB97M-V's).", "of_which_eV": {"zero-point": -0.4, "spin–orbit": 0.0}}, {"ion pair": "e⁻ + HNEtMe → NHEt⁺ (rearranged) + CH3⁻ + e⁻", "eV": {"ωB97M-V": 8.66, "PBE0-D3(BJ)": 8.78, "r²SCAN-D4": 8.64, "B2GP-PLYP-D3(BJ)": 8.69, "CCSD(T)": 8.72}, "agreement": "They agree on its sign, and span 0.14 eV (2% of ωB97M-V's).", "of_which_eV": {"zero-point": -0.27, "spin–orbit": 0.0}}]}], "notes": ["In ωB97M-V the lowest dissociative ionisation here is e⁻ + HNEtMe → NHEt⁺ (rearranged) + CH3 + 2 e⁻, at 8.71 eV. It's the lowest in the other methods too.", "Of the thresholds given, the lowest whose ion keeps its own bonds is e⁻ + HNEtMe → CH3NHCHCH3⁺ + H + 2 e⁻, at 9.10 eV.", "In ωB97M-V the lowest dissociative attachment here is e⁻ + HNEtMe → NHEt⁻ + CH3, at 2.90 eV. It's the lowest in the other methods too."]}, "structures": [{"species": "HNEtMe", "spin": "singlet", "in_ωB97X-D3(BJ)": {"parts": [{"part": "CH3", "count": 1, "distances_Å": {"C–H": [1.101, 1.101, 1.103]}, "Hirshfeld_charge_e": 0.01}, {"part": "CH2", "count": 1, "distances_Å": {"C–C": 1.522, "C–H": [1.104, 1.113]}, "Hirshfeld_charge_e": 0.04}, {"part": "NH", "count": 1, "distances_Å": {"C–N": [1.454, 1.457], "N–H": 1.014}, "Hirshfeld_charge_e": -0.1}, {"part": "CH3", "count": 1, "distances_Å": {"C–H": [1.101, 1.102, 1.111]}, "Hirshfeld_charge_e": 0.05}], "zero_point_energy_eV": 3.311, "atoms_Å": "C 0.000 0.000 0.000; C 1.402 -0.551 0.218; N 2.406 0.498 0.086; C 3.759 0.030 0.340; H -0.755 -0.798 0.077; H -0.083 0.466 -0.994; H -0.246 0.766 0.755; H 1.458 -1.061 1.206; H 1.623 -1.324 -0.539; H 2.181 1.260 0.716; H 4.048 -0.699 -0.435; H 4.464 0.873 0.283; H 3.886 -0.464 1.327"}}, {"species": "HNEtMe⁺", "spin": "doublet", "⟨S²⟩_in_ωB97M-V": 0.75, "starts_relaxed": {"by the learned potential": 50, "by DFT": 3}, "in_ωB97X-D3(BJ)": {"parts": [{"part": "CH3", "count": 1, "distances_Å": {"C–H": [1.099, 1.101, 1.101]}, "Hirshfeld_charge_e": 0.13, "Hirshfeld_spin": 0.01}, {"part": "CH2", "count": 1, "distances_Å": {"C–C": 1.517, "C–H": [1.11, 1.11]}, "Hirshfeld_charge_e": 0.23, "Hirshfeld_spin": 0.16}, {"part": "NH", "count": 1, "distances_Å": {"C–N": [1.434, 1.44], "N–H": 1.022}, "Hirshfeld_charge_e": 0.31, "Hirshfeld_spin": 0.7}, {"part": "CH3", "count": 1, "distances_Å": {"C–H": [1.097, 1.105, 1.107]}, "Hirshfeld_charge_e": 0.33, "Hirshfeld_spin": 0.14}], "zero_point_energy_eV": 3.246, "atoms_Å": "C 0.000 0.000 0.000; C 1.374 -0.642 0.030; N 2.432 0.294 0.309; C 3.822 -0.052 0.379; H -0.752 -0.771 -0.218; H -0.068 0.766 -0.787; H -0.255 0.450 0.972; H 1.462 -1.443 0.794; H 1.643 -1.137 -0.926; H 2.180 1.273 0.461; H 3.956 -1.130 0.231; H 4.369 0.519 -0.395; H 4.223 0.267 1.358"}}], "run_times": ["ωB97X-D3(BJ) relaxations of a neutral species, with its vibrations, and its single points in four functionals and with spin–orbit coupling, and its ions at that structure, its Hartree–Fock orbitals and its dipole in small fields, in PySCF, 9 runs (1 to 13 atoms): 6 to 809 s each on 4 vCPUs (AMD EPYC).", "CCSD(T) in a quadruple-zeta basis, in PySCF, 8 runs (12 to 13 atoms): 43 to 526 s each on 8 vCPUs (AMD EPYC, Intel Xeon).", "search over the ions' shapes, conformers and spins, with the learned potential OrbMol-v2, 8 runs (4 to 13 atoms): 24 to 121 s each on 4 vCPUs (AMD EPYC).", "ωB97X-D3(BJ) relaxations of a cation, with its vibrations, and its single points in four functionals and with spin–orbit coupling, in PySCF, 9 runs (1 to 13 atoms): 4 to 528 s each on 4 vCPUs (AMD EPYC).", "ωB97X-D3(BJ) relaxations of an anion, in PySCF (13 atoms): 49 s on 4 vCPUs (AMD EPYC).", "search over shapes, conformers and spins, with the learned potential OrbMol-v2, 2 runs (9 to 12 atoms): 18 s each on 4 vCPUs (AMD EPYC).", "CCSD(T) in a quadruple-zeta basis, in PySCF, 18 runs (1 to 9 atoms): 4 to 223 s each on 4 vCPUs (AMD EPYC, Intel Xeon).", "ωB97X-D3(BJ) relaxations of an anion, with its vibrations, and its single points in four functionals and with spin–orbit coupling, in PySCF, 8 runs (1 to 12 atoms): 4 to 595 s each on 4 vCPUs (AMD EPYC, Intel Xeon)."]}